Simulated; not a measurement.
{"formula": "K2Ni(CO3)(PO4)", "space_group": "P2_1/m", "property": "band gap", "method": {"name": "HSE06, without phonons or spin–orbit coupling", "program": "dft", "known_error": "In our tests on 44 magnetic insulators of 3d metals, HSE06 missed the measured gap, mostly an edge of absorption, by 0.7 eV on average, and was usually too wide."}, "notes": ["Whether the gap is direct is judged in the zone of the magnetic cell, which is twice as large as the crystal's primitive cell and folds its bands.", "HSE06 can hold up moments and open a false gap in a compound that is really a metal, as many with one d electron or a mixed valence are.", "The remaining notes are on the crystal's structure and ground state.", "r²SCAN+U can choose the wrong magnetic order, or give one to a crystal that really has none."], "values": {"band_gap_eV": 1.48, "gap_type": "indirect, but nearly direct", "least_direct_gap_eV": 1.49, "sizes_of_the_largest_moments_within_atomic_spheres_μB": {"Ni": 1.21}}, "structure": {"cell": {"a": 5.317, "b": 6.919, "c": 9.46, "beta": 91.72}, "sites": [["K", "4f", 0.2542, 0.0312, 0.2456], ["Ni", "2e", 0.2199, 0.25, 0.8588], ["C", "2e", 0.2628, 0.25, 0.6087], ["P", "2e", 0.7226, 0.25, 0.0708], ["O", "2e", 0.0501, 0.25, 0.6726], ["O", "2e", 0.2858, 0.25, 0.4798], ["O", "2e", 0.4363, 0.25, 0.0239], ["O", "2e", 0.4499, 0.25, 0.7008], ["O", "2e", 0.8828, 0.25, 0.9371], ["O", "4f", 0.2288, 0.5675, 0.8401]], "relaxed_in": "r²SCAN+U (U = 2.4 eV on Ni)", "starting_structure": "a calculated one from the Materials Project"}, "ground_state": {"method": "r²SCAN+U", "program": "dft", "energy_above_hull_meV_per_atom": 62, "band_gap_eV": 0.36, "magnetic_order": "antiferromagnetic"}, "run_times": {"this_property": ["HSE06 single point with band energies (48 atoms, 12 k-points, bands at 6 k-points, spin-polarised): 4.0 min on 32 vCPUs (Intel Xeon)."]}}